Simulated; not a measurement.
{"formula": "Pb5O4(SO4)", "space_group": "P2_1/c", "property": "point defect", "of": {"defect": "interstitial O"}, "method": {"name": "r²SCAN supercell at one k-point, searched from several starting structures in PBEsol, corrected for its size, and set against HSE06's band edges", "program": "VASP 6.6.1, with our DFT code for the band edges and the permittivity, and pydefect 0.10.1 for the correction", "known_error": "This sort of defect wasn't checked systematically, but donors' levels deeper than 0.1 eV were 0.4 eV from measured ones on average, and anion vacancies' 0.6 eV, and localised holes were up to 0.8 eV too deep; formation energies were 0.5 eV off for Schottky and Frenkel pairs, nearly all in halides, and a like calculation of neutral oxygen vacancies was 0.8 eV off."}, "notes": ["Charges from +2 to −2 were calculated, in a supercell of 112 atoms whose images lie 13.6 Å apart. There, at one mean-value k-point, away from Γ, VASP relaxed 18 defect structures with PBEsol, and then, with r²SCAN, the best at each charge that the defect held. A relaxation stops, often at its first step in the second functional, once it is predicted to gain under 4 meV more in the first or 8 meV in the second, and that gain is counted. One that runs out of steps may have up to 50 meV left. The size correction (after Kumagai and Oba) uses a static permittivity of 14 to 22 by axis.", "The remaining notes are on the crystal's structure and ground state.", "The gap in r²SCAN is typically 20 to 30% too narrow, by our tests.", "With spin–orbit coupling a gap in r²SCAN is usually too narrow, so it needn't be nearer the real one than the gap without."], "caution": "Some of these results are doubtful; see the notes after them.", "structure": {"cell": {"a": 7.324, "b": 11.988, "c": 11.62, "beta": 91.23}, "sites": [["Pb", "4e", 0.1039, 0.2382, 0.3824], ["Pb", "4e", 0.1226, 0.5901, 0.8925], ["Pb", "4e", 0.1363, 0.5856, 0.3804], ["Pb", "4e", 0.3764, 0.7484, 0.6184], ["Pb", "4e", 0.3772, 0.0618, 0.6156], ["S", "4e", 0.3579, 0.0988, 0.1527], ["O", "4e", 0.1331, 0.7325, 0.4929], ["O", "4e", 0.1319, 0.0841, 0.4902], ["O", "4e", 0.1422, 0.668, 0.2107], ["O", "4e", 0.2025, 0.1757, 0.1259], ["O", "4e", 0.3244, -0.0104, 0.0993], ["O", "4e", 0.3741, 0.0863, 0.2808], ["O", "4e", 0.3904, 0.5946, 0.005], ["O", "4e", 0.4709, 0.6514, 0.3887]], "relaxed_in": "r²SCAN", "starting_structure": "a measured one from the Crystallography Open Database"}, "values": {"host_band_gap_eV": 3.45, "stable_charges": [2, 0, -1, -2], "further_charges_may_be_stable": true, "transition_levels": [{"charges": "+2/0", "above_valence_band_eV": 0.71, "below_conduction_band_eV": 2.73}, {"charges": "0/-1", "above_valence_band_eV": 1.51, "below_conduction_band_eV": 1.94}, {"charges": "-1/-2", "above_valence_band_eV": 1.62, "below_conduction_band_eV": 1.83, "kind": "hole localised at the defect"}], "formation_energy_with_fermi_level_at_valence_band_top_eV": {"+2": 0.3, "+1": 1.01, "0": 1.73, "-1": 3.23, "-2": 4.85}, "formation_energy_with_fermi_level_in_mid_gap_eV": 1.4, "growth_for_these_energies": {"favours_the_defect": "most", "chemical_potentials_from_elements_at_0_K_eV": {"O": -1.1}, "in_equilibrium_with": ["O₂ gas at 1000 K and 1 bar"]}, "opposite_growth": {"chemical_potentials_from_elements_at_0_K_eV": {"O": -2.12}, "in_equilibrium_with": ["solid PbO from the Materials Project", "solid PbS from the Materials Project"], "adds_to_formation_energy_eV": 1.02}, "unpaired_electrons": {"+2": 0, "0": 0, "-1": 1, "-2": 0}}, "ground_state": {"method": "r²SCAN", "program": "our DFT code", "energy_above_hull_meV_per_atom": 0, "magnetic_order": "none"}, "notes_on_the_results": {"notes": ["Aligned by the mean electrostatic potential, HSE06's valence-band top lies 0.39 eV below r²SCAN's, and its conduction-band bottom 0.16 eV above r²SCAN's, whose gap is 2.89 eV with the supercell's settings. These values leave out spin–orbit coupling, which narrows the ground state's gap by 0.13 eV. Unless it is said below, a deep level stays put while those edges move, so its depth changes by that edge's shift.", "The level (+2/0) takes more than one electron at once, but there the charge +1 lies 0.00 eV higher, so near that a negative U isn't shown. At the level (−1/−2) the hole is localised on and around one O (one with 3 Pb neighbours). Its energy is taken from the orbital that it empties, in the distorted cell with that orbital filled, since r²SCAN would spread it out, and moves with the valence-band top from r²SCAN to HSE06. In our tests holes that spread this far over their neighbours came out 0.2 to 0.3 eV too deep in a cell of the usual size.", "At a charge of −2, it has 4 Pb at 2.23 to 2.68 Å. At a charge of 0, it has 1 Pb at 2.01 Å. At a charge of +2, it has 2 Pb at 2.11 Å. At a charge of −1 the defect has the localised hole. 36% of its orbital is on one O, with 31% in all on two Pb and 20% in all on two more O, up to 4.6 Å away. The first O's 3 bonds to Pb, of 2.23 to 2.36 Å, change by between −0.08 and +0.28 Å. The O moves 0.31 Å relative to those neighbours.", "From its element at 0 K, whatever else that would form, it costs 1.10 eV less.", "The following capture's numbers are only for information, and aren't settled, since the carrier is loosely trapped, and in GaN such a one's emission came out 0.8 eV too low. At a charge of −1 the defect can capture an electron from the conduction-band bottom, which frees 1.83 eV. The atoms then move, by 5.9 amu^½ Å in mass-weighted distance, and give 0.92 eV to phonons, so the emission peaks at 0.91 eV. Of that relaxation, 0.24 eV is the correction for the cell's size, mostly for the ions' polarisation beyond it. The motion and its forces are only those within the cell. By the forces that set off that motion, the phonons' mean energy is 41 meV, and so the Huang–Rhys factor is 22. That makes the band 0.46 eV wide at half its height in the cold, and 0.56 eV at 300 K. The two states' parabolas cross 0.23 eV up, which is the classical barrier to capture without light. Any error in HSE06's gap passes into these energies.", "By this method a hole also traps itself in the perfect crystal, by 0.41 eV, so no more than the rest of its depth binds it to the defect.", "O₂ is taken as no richer than at 1000 K and 1 bar, and all else is at 0 K. With the Fermi level less than 1.02 eV below the conduction-band bottom its energy is below zero, so it would form until it had pushed the Fermi level back.", "The charge −1 is stable by only 0.05 eV, which is within this method's error, so it may not be stable at all. Only its likeliest places were calculated, so a lower one may have been missed. Only the nearest neighbours are listed, so longer bonds may be left out. In such a compound of Pb, HSE06's gap may be too wide as well as too narrow, and the levels' depths err with it. The edges' error also passes into the formation energies of charged states, and of those with a shallow or localised carrier.", "The remaining notes are on the crystal's structure and ground state.", "The ground state's band edges weren't searched for again with spin–orbit coupling, so its gap with that may be too wide."]}, "run_times": {"this_property": ["Our DFT code, r²SCAN single point, 2 runs (56 atoms): 18 s (8 k-points) and 55 s (40 k-points) on 16 vCPUs (Intel Xeon).", "Our DFT code, HSE06 single point with band energies (56 atoms, 6 k-points, bands at 1 k-point): 5.1 min on 32 vCPUs (Intel Xeon).", "Our DFT code, r²SCAN single point with band energies (56 atoms, 24 k-points, bands at 4 k-points): 36 s on 16 vCPUs (Intel Xeon).", "Our DFT code, r²SCAN DFPT Γ-point phonons, permittivity and Born charges with their ground state (56 atoms, 16 k-points, further k-points of its own for the field's response): 11 min on 16 vCPUs (Intel Xeon).", "pydefect, finite-size charge corrections, 23 runs: 2 to 8 s each on 4 vCPUs, summing to 69 s.", "Its runs, timed or not, include those on the perfect crystal, and any on an element, but not those behind its hull of competing phases."]}}